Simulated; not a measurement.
{"formula": "YFe3", "space_group": "P6_3/mmc", "property": "plasma frequency and Fermi velocity", "method": {"name": "r²SCAN", "program": "The DFT code and BoltzTraP2 26.3.1", "known_error": "In our tests on 28 metals, its plasma frequencies missed the measured ones by 13% in the median and were mostly too high, most of all in the magnets Fe and FeSn, at 1.7 and 2.6 times the measured."}, "notes": ["BoltzTraP2 interpolated the bands from 325 irreducible k-points. The sums over the Fermi surface are at 300 K, without spin–orbit coupling. The plasma frequency is Drude's, unscreened. All electrons are taken to have one mean free path λ, which isn't calculated. Correlations that make electrons heavier are left out.", "These are the figures of the magnetic order that is given, and can change much with that order.", "The remaining notes are on the crystal's structure and ground state.", "r²SCAN puts the magnetic metals Cr, Fe and Co too low in energy beside many of their compounds, so one that has been made can seem unstable, most of all where that element is among its competing phases.", "r²SCAN can give a metal moments that are too large, or that the real one lacks, and can choose the wrong order."], "values": {"plasma_frequency_eV": 2.68, "rms_fermi_velocity_1e5_m_per_s": 2.99, "resistivity_times_mean_free_path_1e-16_ohm_m2": 27.1, "lowest_plasma_frequency_eV": 2.39, "highest_plasma_frequency_eV": 2.81, "resistivity_times_mean_free_path_along_best_axis_1e-16_ohm_m2": 26.5, "resistivity_times_mean_free_path_along_worst_axis_1e-16_ohm_m2": 28.6, "spin_polarisation_of_current_percent": 69}, "structure": {"cell": {"a": 5.187, "c": 16.257}, "sites": [["Y", "2c", "1/3", "2/3", 0.25], ["Y", "4f", "1/3", "2/3", 0.0368], ["Fe", "2a", 0, 0, 0], ["Fe", "2b", 0, 0, 0.25], ["Fe", "2d", "1/3", "2/3", 0.75], ["Fe", "12k", 0.1655, 0.331, 0.6298]], "relaxed_in": "r²SCAN", "starting_structure": "a calculated one from the Materials Project"}, "ground_state": {"method": "r²SCAN", "program": "dft", "energy_above_hull_meV_per_atom": 28, "magnetic_order": "ferrimagnetic"}, "notes_on_the_results": {"notes": ["The plasma frequency is 2.81 eV in the ab plane and 2.39 along c, with a root mean square of 2.68.", "The resistivity times λ is 26.5 × 10⁻¹⁶ Ω m² in the ab plane and 28.6 along c, with a harmonic mean of 27.1.", "The mean plasma frequency is 2.46 eV for the majority spin and 1.05 eV for the minority spin, which add in squares. In these sums the two spins have 0.13 and 0.35 states per eV and atom, with root-mean-square velocities of 5.29 and 1.37 × 10⁵ m/s. With one relaxation time, the current's spin polarisation is 69%, in favour of the majority spin."]}, "run_times": {"this_property": ["r²SCAN single point with band energies, 11 runs (24 atoms, 300 k-points, spin-polarised): from 38 s (bands at 24 k-points) to 98 s (bands at 160 k-points) on 16 vCPUs (AMD EPYC), summing to 15 min.", "BoltzTraP2, band interpolation and Boltzmann transport, 4 runs (24 atoms, 30 bands): from 6 s (24 irreducible k-points) to 8 s (325 irreducible k-points) on 4 vCPUs (AMD EPYC), summing to 28 s.", "Together these used 4.1 vCPU-hours."]}}